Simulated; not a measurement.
{"material": "amorphous SiO₂/largely crystalline HfO₂ with an oxide layer of 75% Lu and 25% Ca", "family": "dipole layers between amorphous silica and largely crystalline hafnia", "design": {"dopant": "Ca", "codopant": "Lu", "share": 75}, "added_cations_1e14_per_cm2": {"Ca": 1.81, "Lu": 5.44}, "method": "Learned potentials made this structure. NEP89 quenched the two films, and PET-MAD relaxed them, and then, with every mass set to 25 u, melted the middle of the stack at 5000 K, held it at 3200 K for 4.5 ps, cooled it to 1400 K in 9 ps and then to 100 K, and relaxed it. r²SCAN at 500 eV (PAW, Γ point, dipole correction) then relaxed it for up to 12 steps, towards 0.12 eV/Å. Atoms tagged 0 stayed where the potentials put them, and those tagged 2 moved as one body. The undoped stacks' and crystalline oxides' values were calculated beforehand in the DFT code, with the same PAW files. A threshold shift is the vacuum step of a blank, which is the same stack with a layer of HfO₂, less this stack's.", "check_against_measurements": "This method missed its check: for six elements, differences between mean shifts were 0.32 V off, where 0.25 was allowed and predicting no change gives 0.44. That supports a large change's direction, and not its size. The other quantities are unchecked. No measured shift was compared for Ca. No measured shift was compared for Lu.", "limits": "There is no silicon channel, gate metal or fixed charge, and the layer was put at the interface by hand. The potentials have no explicit long-range electrostatics. PET-MAD's energies favour large dipoles more than r²SCAN's do, so it probably exaggerates differences between layers. The slab's free faces can set its gap. The melt's height is fixed by an assumed volume for each oxide, which the added thickness mostly repeats.", "note": "This is one small glass. Its step scatters from glass to glass by 0.6 to 1.2 V, depending on the layer, so only the mean of many is a prediction. A state's shares are as the DFT code divides it among the atoms, and another division would give other shares.", "zero_of_the_shifts": "The blank only adds HfO₂ to HfO₂, which should shift nothing, yet its vacuum step lies 0.26 ± 0.05 V from that of the stack with no layer, for an unknown cause. So the zero of these shifts is unsure by about that much, and those from the blank were mostly more negative than the measured ones.", "threshold_shift_of_all_cells_V": {"mean": -0.442, "standard_error": 0.078, "cells": 128, "mean_from_the_stack_with_no_layer": -0.178}, "r2SCAN": {"vacuum_step_hafnia_less_silica_eV": -1.681, "slab_gap_eV": 3.902, "highest_filled_state_shares": {"Si": 0.0, "O": 0.88, "Hf": 0.02, "Ca": 0.0, "Lu": 0.09}, "lowest_empty_state_shares": {"Si": 0.0, "O": 0.39, "Hf": 0.61, "Ca": 0.0, "Lu": 0.0}, "threshold_shift_V": 0.414, "largest_force_left_eV_per_angstrom": 0.091, "dopants": {"Ca": {"effective_coordination_number": 4.75, "oxygen_bond_angstrom": 2.343, "share_of_its_oxygens_on_Si": 1.0, "share_of_its_oxygens_on_Hf": 0.0}, "Lu": {"effective_coordination_number": 5.16, "oxygen_bond_angstrom": 2.205, "share_of_its_oxygens_on_Si": 0.54, "share_of_its_oxygens_on_Hf": 0.54}}, "Si_O_Si_bridges": 38, "oxygens_on_one_Si": 20, "O_O_bonds": 0}, "structure_from_the_learned_potentials": {"cell_angstrom": [10.5, 10.5, 29.0], "elements": "Si O Si O O O O O O Si O O Si O O O Si O O O Si O O O Si O O O O O Si O Si Si Si Si Si Si O O O O O Si Si O O O Si O O Si O Si Si O O Si O Si O O O O Si O O O O O Si O O O O Hf O O O O Hf O O Hf O Hf Hf O O O O O Hf O Hf O Hf O Hf Hf Hf O Hf O Hf O Hf O Hf O O Hf O O Hf O Hf O O O O O O Hf Hf Hf Hf O O O O Hf O O O O O O O O O Hf O O O Ca O Lu Lu Lu O Lu O O O Lu O Ca O O O O Lu", "tags": "1101011001111011100000001111101011110001110010010010100110011011100100011222211212221212111121121112121222112221121122111211122112222222111122121111111111111111111", "positions_angstrom": [[0.315, 2.866, 14.399], [0.183, 10.141, 14.943], [9.562, 9.841, 6.601], [10.053, 7.588, 11.604], [8.583, 8.67, 5.993], [8.464, 6.432, 13.314], [6.02, 3.015, 10.399], [3.155, 3.699, 8.157], [9.185, 4.072, 5.897], [2.412, 4.451, 15.727], [3.564, 9.904, 10.504], [0.131, 10.157, 11.577], [7.485, 8.494, 9.776], [2.905, 9.26, 7.889], [3.656, 7.474, 9.777], [8.234, 1.765, 10.359], [2.882, 8.802, 9.449], [1.441, 1.63, 7.592], [7.373, 2.01, 6.076], [2.531, 6.176, 7.606], [7.741, 3.559, 6.528], [5.068, 5.57, 7.886], [2.299, 7.861, 5.666], [6.284, 1.317, 8.348], [1.702, 7.288, 15.0], [1.627, 3.111, 9.988], [5.041, 8.712, 12.48], [7.55, 7.312, 10.901], [6.164, 2.787, 13.159], [8.574, 0.166, 7.618], [4.364, 0.042, 15.396], [7.752, 3.458, 8.183], [5.055, 9.77, 11.258], [7.132, 2.391, 9.343], [6.72, 2.01, 14.521], [5.324, 2.414, 11.754], [7.122, 0.737, 7.091], [2.515, 6.272, 5.989], [0.587, 4.054, 7.612], [3.778, 0.721, 16.742], [3.684, 3.612, 16.225], [3.617, 5.03, 10.078], [2.121, 0.061, 5.688], [1.067, 1.28, 6.023], [8.479, 7.596, 12.233], [4.037, 5.784, 5.512], [10.129, 0.573, 5.689], [1.271, 8.632, 9.841], [3.575, 5.255, 8.441], [0.416, 9.106, 7.113], [8.149, 9.092, 12.828], [7.108, 8.424, 6.692], [8.121, 1.189, 14.143], [5.492, 5.781, 6.326], [1.964, 9.177, 6.563], [6.269, 9.474, 10.184], [2.925, 0.17, 14.593], [1.657, 3.068, 8.328], [7.347, 8.009, 8.252], [2.711, 3.949, 10.948], [8.994, 9.183, 9.864], [6.373, 9.893, 6.533], [2.767, 6.031, 15.324], [2.01, 4.974, 11.951], [10.399, 8.871, 10.616], [0.985, 2.749, 5.314], [1.237, 5.369, 5.441], [7.092, 2.772, 15.895], [6.233, 7.219, 6.06], [6.572, 4.59, 6.0], [0.334, 4.105, 6.011], [4.797, 8.991, 15.638], [7.765, 9.663, 19.249], [2.247, 8.19, 21.865], [0.484, 3.256, 23.68], [3.996, 7.076, 22.152], [5.741, 5.67, 21.666], [0.418, 1.715, 19.965], [5.634, 0.766, 14.719], [7.5, 0.45, 23.617], [5.945, 0.224, 19.52], [3.992, 3.26, 23.679], [0.49, 0.448, 23.623], [3.989, 1.825, 22.154], [9.066, 1.677, 17.837], [0.496, 7.073, 22.159], [0.26, 3.096, 17.945], [7.487, 3.259, 23.676], [7.587, 1.652, 19.989], [9.388, 7.113, 17.92], [10.336, 10.031, 17.473], [0.332, 4.387, 19.483], [9.238, 4.409, 23.254], [5.912, 1.503, 18.008], [5.807, 5.61, 19.493], [2.234, 0.413, 21.669], [0.625, 8.17, 18.403], [2.15, 6.847, 18.136], [9.132, 0.5, 15.973], [2.238, 4.408, 23.254], [2.039, 0.469, 19.61], [5.739, 2.941, 21.859], [1.698, 0.083, 16.44], [3.988, 5.7, 23.62], [0.486, 1.823, 22.152], [4.002, 8.508, 23.68], [9.302, 0.35, 19.512], [7.689, 9.728, 16.203], [5.741, 4.41, 23.248], [7.495, 8.509, 23.678], [5.746, 8.193, 21.857], [2.184, 5.482, 19.591], [0.429, 6.881, 20.039], [9.239, 5.669, 21.673], [4.07, 2.591, 17.9], [2.369, 9.544, 18.238], [9.249, 9.661, 23.25], [9.249, 8.191, 21.865], [7.595, 4.364, 19.641], [1.851, 1.665, 17.896], [7.462, 6.871, 19.916], [0.5, 8.506, 23.686], [5.556, 3.958, 18.301], [7.362, 2.988, 18.133], [9.176, 5.641, 19.423], [7.491, 1.825, 22.148], [5.748, 9.658, 23.249], [9.01, 4.339, 17.521], [3.964, 1.232, 19.85], [5.743, 0.416, 21.666], [7.487, 5.702, 23.626], [7.495, 7.076, 22.153], [3.992, 0.45, 23.622], [2.237, 2.937, 21.868], [9.244, 0.416, 21.662], [2.232, 5.665, 21.67], [0.231, 6.638, 15.051], [5.632, 6.674, 17.848], [3.992, 6.518, 20.046], [5.289, 9.165, 18.587], [0.49, 5.698, 23.631], [2.247, 9.659, 23.254], [0.424, 9.578, 19.899], [9.238, 2.943, 21.86], [7.369, 7.141, 15.756], [3.585, 6.832, 11.855], [1.744, 3.689, 14.439], [7.277, 8.092, 17.786], [6.727, 8.704, 14.527], [1.417, 10.067, 13.265], [0.252, 1.772, 13.187], [8.955, 0.879, 12.112], [5.354, 0.794, 11.776], [1.287, 4.427, 16.904], [1.924, 8.456, 16.135], [3.938, 7.964, 17.502], [1.964, 7.914, 13.504], [0.164, 5.628, 12.9], [3.784, 2.964, 11.729], [3.087, 3.833, 19.135], [9.678, 4.01, 14.309], [0.252, 2.041, 15.864], [8.906, 5.709, 15.577]]}, "structure_after_r2SCAN": {"cell_angstrom": [10.5, 10.5, 29.0], "elements": "Si O Si O O O O O O Si O O Si O O O Si O O O Si O O O Si O O O O O Si O Si Si Si Si Si Si O O O O O Si Si O O O Si O O Si O Si Si O O Si O Si O O O O Si O O O O O Si O O O O Hf O O O O Hf O O Hf O Hf Hf O O O O O Hf O Hf O Hf O Hf Hf Hf O Hf O Hf O Hf O Hf O O Hf O O Hf O Hf O O O O O O Hf Hf Hf Hf O O O O Hf O O O O O O O O O Hf O O O Ca O Lu Lu Lu O Lu O O O Lu O Ca O O O O Lu", "tags": "1101011001111011100000001111101011110001110010010010100110011011100100011222211212221212111121121112121222112221121122111211122112222222111122121111111111111111111", "positions_angstrom": [[0.059, 2.992, 14.136], [-0.004, 10.278, 14.563], [9.562, 9.841, 6.601], [9.934, 7.685, 11.507], [8.583, 8.67, 5.993], [8.297, 6.512, 13.16], [5.877, 3.107, 10.25], [3.155, 3.699, 8.157], [9.185, 4.072, 5.897], [2.14, 4.604, 15.418], [3.404, 9.977, 10.52], [0.048, 10.289, 11.329], [7.366, 8.57, 9.736], [2.905, 9.26, 7.889], [3.653, 7.556, 9.81], [8.12, 1.856, 10.338], [2.807, 8.825, 9.447], [1.441, 1.63, 7.592], [7.373, 2.01, 6.076], [2.531, 6.176, 7.606], [7.741, 3.559, 6.528], [5.068, 5.57, 7.886], [2.299, 7.861, 5.666], [6.284, 1.317, 8.348], [1.518, 7.443, 14.657], [1.551, 3.159, 9.966], [4.993, 8.834, 12.411], [7.406, 7.395, 10.85], [5.995, 3.006, 12.961], [8.574, 0.166, 7.618], [4.167, 0.247, 15.166], [7.752, 3.458, 8.183], [4.946, 9.867, 11.168], [7.048, 2.448, 9.301], [6.504, 2.253, 14.324], [5.195, 2.516, 11.605], [7.122, 0.737, 7.091], [2.515, 6.272, 5.989], [0.587, 4.054, 7.612], [3.501, 0.849, 16.508], [3.404, 3.75, 15.908], [3.575, 5.082, 10.064], [2.121, 0.061, 5.688], [1.067, 1.28, 6.023], [8.372, 7.709, 12.134], [4.037, 5.784, 5.512], [10.129, 0.573, 5.689], [1.188, 8.607, 9.762], [3.575, 5.255, 8.441], [0.416, 9.106, 7.113], [8.05, 9.213, 12.707], [7.108, 8.424, 6.692], [7.897, 1.413, 13.978], [5.492, 5.781, 6.326], [1.964, 9.177, 6.563], [6.117, 9.535, 10.062], [2.771, 0.402, 14.304], [1.657, 3.068, 8.328], [7.347, 8.009, 8.252], [2.61, 4.03, 10.906], [8.864, 9.264, 9.815], [6.373, 9.893, 6.533], [2.552, 6.168, 14.999], [1.908, 5.102, 11.848], [10.303, 8.936, 10.488], [0.985, 2.749, 5.314], [1.237, 5.369, 5.441], [6.782, 3.122, 15.64], [6.233, 7.219, 6.06], [6.572, 4.59, 6.0], [0.334, 4.105, 6.011], [4.582, 9.192, 15.396], [7.438, 9.853, 18.87], [1.884, 8.382, 21.485], [0.12, 3.449, 23.3], [3.632, 7.269, 21.772], [5.378, 5.862, 21.286], [0.067, 1.907, 19.58], [5.423, 1.024, 14.551], [7.137, 0.642, 23.237], [5.616, 0.399, 19.15], [3.628, 3.453, 23.299], [0.127, 0.64, 23.243], [3.626, 2.018, 21.774], [8.747, 1.816, 17.454], [0.132, 7.266, 21.779], [-0.044, 3.25, 17.627], [7.124, 3.452, 23.296], [7.252, 1.837, 19.625], [9.071, 7.267, 17.525], [10.104, 10.174, 17.119], [0.005, 4.573, 19.153], [8.875, 4.602, 22.874], [5.611, 1.657, 17.634], [5.453, 5.778, 19.132], [1.871, 0.605, 21.289], [0.288, 8.342, 18.068], [1.775, 7.008, 17.758], [8.919, 0.567, 15.651], [1.874, 4.601, 22.874], [1.698, 0.634, 19.247], [5.376, 3.133, 21.479], [1.457, 0.249, 16.1], [3.625, 5.893, 23.24], [0.122, 2.015, 21.772], [3.639, 8.701, 23.3], [8.956, 0.534, 19.157], [7.467, 9.823, 15.891], [5.377, 4.603, 22.868], [7.132, 8.702, 23.298], [5.383, 8.385, 21.477], [1.833, 5.654, 19.218], [0.073, 7.072, 19.678], [8.875, 5.862, 21.293], [3.749, 2.742, 17.59], [2.052, 9.679, 17.934], [8.885, 9.854, 22.87], [8.886, 8.383, 21.485], [7.258, 4.562, 19.278], [1.563, 1.828, 17.567], [7.112, 7.058, 19.533], [0.137, 8.698, 23.306], [5.219, 4.089, 18.019], [7.038, 3.165, 17.77], [8.841, 5.804, 19.051], [7.128, 2.018, 21.768], [5.385, 9.851, 22.869], [8.737, 4.495, 17.226], [3.63, 1.414, 19.494], [5.38, 0.609, 21.286], [7.123, 5.894, 23.246], [7.132, 7.268, 21.773], [3.629, 0.642, 23.242], [1.874, 3.13, 21.488], [8.881, 0.608, 21.282], [1.869, 5.857, 21.29], [0.046, 6.815, 14.685], [5.282, 6.804, 17.482], [3.632, 6.731, 19.658], [4.964, 9.315, 18.283], [0.126, 5.89, 23.251], [1.884, 9.851, 22.874], [0.067, 9.765, 19.562], [8.874, 3.136, 21.48], [7.043, 7.23, 15.472], [3.514, 6.864, 11.848], [1.469, 3.839, 14.141], [6.933, 8.229, 17.464], [6.446, 8.796, 14.255], [1.364, 10.183, 12.952], [0.029, 1.947, 12.901], [8.813, 0.898, 12.009], [5.285, 0.893, 11.646], [1.003, 4.584, 16.586], [1.75, 8.636, 15.758], [3.605, 8.116, 17.201], [1.89, 8.066, 13.189], [-0.063, 5.603, 12.618], [3.647, 3.007, 11.656], [2.742, 4.011, 18.793], [9.418, 4.132, 14.099], [0.026, 2.14, 15.575], [8.696, 5.909, 15.319]]}, "run_times": ["melt and quench of 2 cells with the learned potential PET-MAD, 64 runs (163 atoms): 2,431 to 6,362 s each on 4 vCPUs (AMD EPYC, Intel Xeon).", "r²SCAN relaxation, 128 runs (163 atoms): 152 to 1,458 s each on 16 vCPUs (AMD EPYC, Intel Xeon).", "HSE06 single point, 4 runs (163 atoms): 861 to 1,273 s each on 16 vCPUs (AMD EPYC, Intel Xeon)."]}